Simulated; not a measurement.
{"formula": "Ag2GaSbS4", "space_group": "Pmn2_1", "property": "band gap under pressure", "method": {"name": "r²SCAN, from cells of slightly less and more volume with the shape and atoms relaxed, at 0 K", "program": "dft", "known_error": "In our tests of r²SCAN on nine mostly stiff crystals without moments, the gap's dE/d ln V was on average 1.0 eV from the measured one and its dE/dP 7 meV per GPa, though a soft crystal's error per GPa can be many times that."}, "notes": ["The slopes leave out spin–orbit coupling, which can change them.", "The remaining notes are on the crystal's structure and ground state.", "r²SCAN puts Cu's and Ag's filled d levels too high, so such a compound's gap is typically 0.6 to 1.1 eV too narrow, and can close."], "values": {"gap_slope_with_pressure_meV_per_GPa": -49.7, "gap_slope_with_log_volume_eV": 2.21, "least_direct_gap_slope_with_log_volume_eV": 1.3, "hydrostatic_bulk_modulus_GPa": 44.5}, "structure": {"cell": {"a": 9.024, "b": 6.586, "c": 6.236}, "sites": [["Ag", "4b", 0.2443, 0.1884, 0], ["Ga", "2a", 0, 0.3508, 0.4972], ["Sb", "2a", 0, 0.7246, 0.9722], ["S", "2a", 0, 0.3596, 0.8721], ["S", "2a", 0, 0.6798, 0.3718], ["S", "4b", 0.2118, 0.1937, 0.4049]], "relaxed_in": "r²SCAN", "starting_structure": "a calculated one from the Alexandria database"}, "ground_state": {"method": "r²SCAN", "program": "dft", "energy_above_hull_meV_per_atom": 62, "band_gap_eV": 1.47, "band_gap_with_spin_orbit_eV": 1.44, "magnetic_order": "none"}, "notes_on_the_results": {"notes": ["With 2% less and more volume (steps of 0.02 in ln V), and the shape and atoms relaxed, the pressure changes by +0.93 and −0.85 GPa, which is a bulk modulus of 44.5 GPa. Each 1% of volume changes a by 0.10%, b by 0.57% and c by 0.33%.", "The r²SCAN gap changes by −45 meV when squeezed and by +44 meV when stretched, so dE/d ln V is 2.21 eV and dE/dP is −49.7 meV per GPa.", "The least direct gap changes by −26 meV when squeezed and by +26 meV when stretched, so its dE/d ln V is 1.30 eV and its dE/dP is −29.2 meV per GPa."]}, "run_times": {"this_property": ["r²SCAN relaxation in a fixed cell, 6 runs (16 atoms, 96 k-points): from 22 s (3 steps) to 36 s (6 steps) on 16 vCPUs (AMD EPYC), summing to 2.9 min.", "r²SCAN single point with band energies, 3 runs (16 atoms, 24 k-points, bands at 48 k-points): 10 to 13 s each on 16 vCPUs (AMD EPYC), summing to 35 s.", "Together these used 55 vCPU-minutes."]}}